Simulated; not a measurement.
{"fragment": "CHCHCHCHCH", "formula": "C5H5", "face": "Ni₂Al₃(10-11)", "about": "Part of a network of reactions for the thermal atomic layer deposition of Ni2Al3 on itself. The slab was cut from the crystal at rev-vdW-DF2's lattice (a = 4.023, c = 4.895 Å), and is 8.5 Å thick, with its lowest 56% of atoms held and Al outermost. In rev-vdW-DF2 it had the lowest surface energy of 27 endings of 9 low-index faces that aren't polar, each in its smallest cell, at chemical potentials midway between those of the film's equilibria with its two neighbouring solids. In rev-vdW-DF2's tests of this slab with Cl, CO and an adatom, a finer k-mesh than the energies' moved an energy of adsorption by up to 0.01 eV (0.9%), a wider cell (where the site was the same) by 0.01 eV (0.9%), and more held layers by 0.04 eV (2.9%), where the percentages are of those energies' mean size.", "method": "Plane-wave PAW DFT. rev-vdW-DF2 made the structures and vibrations, from starts that learned potentials proposed, and r²SCAN+rVV10, optB88-vdW and RPBE are single points on those structures. optB88-vdW is close kin to rev-vdW-DF2, so their agreement shows little, and RPBE has no dispersion, so it binds large fragments too weakly. A star marks what is adsorbed. Each fragment is alone in its cell on a clean face, where a film that grows is crowded and rough. Energies are electronic, with no zero-point energy unless they say so. The slab is Al60Ni30, with its lowest 50 atoms held, in a cell of 1.21 nm² by 25 Å, with a dipole correction. Its k-mesh is 2×2 shifted for structures and 3×3 for energies, which are extrapolated from a Gaussian smearing of 0.2 eV. Each energy had a search for lower electronic states. rev-vdW-DF2's also tested for a magnet, and the other methods have spin only where it found one. Free molecules and solids were relaxed in rev-vdW-DF2 too, in cells and meshes of their own, and each method has one cutoff for them and the slab. Atoms count as bonded within 1.22 times the sum of their covalent radii plus 0.1 Å, and hollows of different stacking aren't told apart. Wavenumbers are with the slab held still, so by the reduced mass the stretch of a bond to one of its atoms is too low, by up to about half where that atom is much the lighter.", "search": "The learned potential PET-MAD relaxed 112 starts, which were made by docking it at random sites. It then tried 96 changes to the lowest. Another learned potential relaxed 144 more starts. DFT relaxed 2 of the proposed structures.", "known_errors": ["Against 9 binding energies of H, O and small molecules on Ru, Rh and Ir, derived from measurements, the mean absolute error was 0.33 eV (29% of the mean size) in rev-vdW-DF2, 0.49 (43%) in r²SCAN+rVV10, 0.33 (29%) in optB88-vdW and 0.29 (25%) in RPBE. In rev-vdW-DF2, all of them were too strong. RPBE's error is mostly that of NH₃ and two alkanes, which it binds too weakly or not at all. In rev-vdW-DF2, 7 differences between them of over 0.2 eV (0.61 on average) were 25% off, and 100% had the right sign. So rev-vdW-DF2 missed our pass mark (0.2 eV and 25%, with differences under 50% off and 85% right in sign). Trends between faces are barely tested. No measured case had a halogen, a precursor or a large ligand, or was on Mo or a compound.", "A random 75 early fragments were searched again, about three times as hard and from another seed. In rev-vdW-DF2 that found a state over 0.1 eV lower (3% of a mean formation energy) in 6 of them, by at most 0.8 eV. The larger ones among them had had about 50 to 65 starts on PET-MAD, where later ones have 112."], "first_starts_that_became_something_else_on_PET-MAD": {"cyclo[CH(CH)CHCHCH]*": 6, "(Cp)*": 5, "cyclo[CH(CHCH)CHCH]*": 2}, "formation_energy_eV": {"reaction": "5 CH4(g) → CHCHCHCHCH* + 7.5 H2(g)", "rev-vdW-DF2": 4.51, "r²SCAN+rVV10": 5.1, "optB88-vdW": 4.35, "RPBE": 6.05, "range": "1.70 eV, 34% of their mean size (0.75 eV without RPBE)", "signs": "agree"}, "in_rev-vdW-DF2": {"bonded": "C to 2 Al (×2); C to 1 Al (×2)", "bonds_to_the_slab_Å": {"C1–Al(s)": [2.0, 2.01], "C3–Al(s)": [2.0], "C5–Al(s)": [2.12], "C9–Al(s)": [2.04, 2.19]}, "own_bonds_Å": {"C1–C3": 1.54, "C3–C5": 1.53, "C5–C7": 1.44, "C7–C9": 1.41}, "bader_charge_e": -3.53, "bader_charges_e": {"C1": -1.36, "C3": -0.6, "C5": -0.47, "C7": -0.08, "C9": -1.03}, "work_function_eV": {"clean": 3.87, "with_it": 3.9}, "largest_move_of_a_slab_atom_Å": 0.47, "poses_and_their_eV_above_it_on_the_structures_mesh": [["C to 2 Al (×2); C to 1 Al (×2)", 0.0], ["C to 2 Al (×3); C to 1 Al", 0.0]], "structure_Å": "C1 0.00 0.00 1.35; H2 -0.03 0.66 2.24; C3 0.09 -1.50 1.69; H4 -0.60 -1.74 2.53; C5 1.50 -1.98 2.02; H6 2.06 -1.28 2.66; C7 1.80 -3.36 2.35; H8 2.61 -3.46 3.08; C9 1.30 -4.57 1.81; H10 1.67 -5.44 2.38; Al(s) -1.50 0.46 0.10; Al(s) 1.21 0.94 0.05; Al(s) -0.69 -2.30 0.03; Al(s) 2.20 -1.77 0.04; Al(s) 0.06 -5.04 0.27; Al(s) 2.68 -4.40 0.11"}, "run_times": ["a search for a fragment's poses with the learned potential PET-MAD (100 atoms): 691 s on 16 vCPUs (AMD EPYC).", "relaxations with a learned potential, and not DFT (100 atoms): 17 s on one shared H100.", "rev-vdW-DF2 relaxation of a slab, 3 runs (90 to 100 atoms): 31 to 201 s each on 16 vCPUs (AMD EPYC, Intel Xeon).", "rev-vdW-DF2 single point on a slab, with a search for lower electronic states, 4 runs (90 to 100 atoms): 43 to 667 s each on 16 vCPUs (Intel Xeon).", "r²SCAN+rVV10 single point on a slab, with a search for lower electronic states, 2 runs (90 to 100 atoms): 135 to 154 s each on 16 vCPUs (AMD EPYC).", "optB88-vdW single point on a slab, with a search for lower electronic states, 2 runs (90 to 100 atoms): 32 to 52 s each on 16 vCPUs (AMD EPYC).", "RPBE single point on a slab, with a search for lower electronic states, 2 runs (90 to 100 atoms): 42 to 44 s each on 16 vCPUs (AMD EPYC).", "rev-vdW-DF2 force constants of an adsorbate by finite differences in the DFT code, 2 runs (100 atoms): 564 to 648 s each on 16 vCPUs (AMD EPYC, Intel Xeon)."]}